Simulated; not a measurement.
{"series": "Pt adatoms on α-Al₂O₃(0001), with different endings", "what_changes": "the surface's ending", "about": "These values are gathered from the members' own records, and the series may have further members that aren't given here. A pair of members is compared in the methods that have both. The methods disagree on it if two put it in opposite orders, each by more than any stated margin, and it's otherwise too close to tell if one is within that margin. Signs are counted likewise. A percentage is null where the mean size is within the margin. Agreement between methods doesn't show that they're right.", "quantities": [{"quantity": "adsorption energy, in eV", "methods_and_checks": ["Plane-wave PAW in the DFT code. Sites and paths were searched on a learned potential that was corrected to each member's first method, and were converged in every semilocal one, while any hybrid's values are single points. An adsorption energy is from the clean slab and the free atom, and is negative where the atom binds. Against 26 measured adsorption energies of metal atoms, nearly all on metals, r²SCAN+rVV10's median error is 26% (0.53 eV; always guessing the measured median gives 15%), and it binds too strongly in 21. That misses our mark of 10%."], "members": [{"member": "bare α-Al₂O₃(0001)", "note": "Its own record lists a doubt.", "r²SCAN+rVV10": -2.445, "rev-vdW-DF2": -2.433, "PBEsol": -2.536, "HSE06+D3(BJ)": -2.239}, {"member": "hydroxylated α-Al₂O₃(0001), with 15.3 bridging OH per nm²", "note": "Its own record lists a doubt. The search's lowest site opens no bond of the surface's caps. A separate start, with the atom inside one of the surface's bonds to H, ended with one O–H bond open, 0.08 eV higher in r²SCAN+rVV10. That is only a local minimum, and other such structures, which can be far lower, weren't sought.", "r²SCAN+rVV10": -1.984, "rev-vdW-DF2": -2.034, "PBEsol": -2.206, "HSE06+D3(BJ)": -1.785}], "agreement": {"margin": 0.02, "all methods": {"on_each_member's_sign": {"agree": 2, "disagree": 0}, "on_each_pair's_order": {"agree": 1, "disagree": 0}}, "rev-vdW-DF2 against r²SCAN+rVV10": {"on_each_member's_sign": {"agree": 2, "disagree": 0}, "on_each_pair's_order": {"agree": 1, "disagree": 0}, "mean_difference": -0.019, "mean_absolute_difference_as_percent_of_the_mean_size": 1.4, "mean_absolute_difference_in_changes_between_members_as_percent_of_their_mean_size": 13.4}, "PBEsol against r²SCAN+rVV10": {"on_each_member's_sign": {"agree": 2, "disagree": 0}, "on_each_pair's_order": {"agree": 1, "disagree": 0}, "mean_difference": -0.157, "mean_absolute_difference_as_percent_of_the_mean_size": 7.1, "mean_absolute_difference_in_changes_between_members_as_percent_of_their_mean_size": 28.4}, "HSE06+D3(BJ) against r²SCAN+rVV10": {"on_each_member's_sign": {"agree": 2, "disagree": 0}, "on_each_pair's_order": {"agree": 1, "disagree": 0}, "mean_difference": 0.203, "mean_absolute_difference_as_percent_of_the_mean_size": 9.1, "mean_absolute_difference_in_changes_between_members_as_percent_of_their_mean_size": 1.5}}}]}